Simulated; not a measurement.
{"formula": "Ta4Nb3Mn", "space_group": "P4/mmm", "property": "electric field gradients and quadrupole couplings", "method": {"name": "r²SCAN", "program": "dft", "known_error": "In our tests on 74 crystals, 83 quadrupole couplings of various elements lay typically 10% from the measured ones, and within 25% four times in five, though small ones can be far off."}, "notes": ["Spin–orbit coupling is left out, which can move the gradients at and beside Ta. In our tests it moved some heavy elements' by next to nothing, and Bi's in Bi₂Se₃ by over half."], "caution": "Some of these results are doubtful; see the notes after them.", "values": {"sites": null}, "structure": {"cell": {"a": 3.21, "c": 13.234}, "sites": [["Ta", "2g", 0, 0, 0.1303], ["Ta", "2g", 0, 0, 0.388], ["Nb", "1c", 0.5, 0.5, 0], ["Nb", "2h", 0.5, 0.5, 0.2564], ["Mn", "1d", 0.5, 0.5, 0.5]], "relaxed_in": "r²SCAN", "starting_structure": "a calculated one from the Alexandria database"}, "ground_state": {"method": "r²SCAN", "program": "dft", "energy_above_hull_meV_per_atom": 58, "magnetic_order": "none"}, "notes_on_the_results": {"notes": ["The gradients are for atoms at rest. Vzz is the tensor's principal value of largest size, in 10²¹ V/m², and η its asymmetry. C_Q is the size of eQVzz/h, for ⁹³Nb, which has spin 9/2 and Q = −320 mb (Stone, IAEA, INDC(NDS)-0833, 2021). A site's number counts its element's sites in the structure's order. None is given as a value, since a gradient at Nb didn't settle.", "The gradient at Nb1 didn't settle, since its Vzz of about +0.14 changes by 0.06 on a coarser mesh of k-points.", "At Nb2, Vzz = +1.40 along c and η = 0, so ⁹³Nb has C_Q = 10.8 MHz and its highest NQR line at 1.81 MHz. A coarser mesh of k-points changes it by 8%.", "By Löwdin's projections, Nb2's d orbitals hold 4.45 electrons, and dxy + dx²−y² − (dxz + dyz)/2 − dz² is 0.00, with z along the axis of Vzz. These counts move charge from anions to cations, so they compare only between sites with like neighbours, and to about 0.03 electron. A positive imbalance makes Vzz more positive, but uneven p orbitals, which aren't counted, often outweigh it.", "Vzz at other sites: Ta1 +7.32, Ta2 +0.80, Mn −4.28.", "At another element's site that isn't called unsure, a coarser mesh of k-points may change the gradient by up to a quarter, or by 0.04 × 10²¹ V/m² where it is small."]}, "run_times": {"this_property": ["r²SCAN single point with electric field gradients (8 atoms, 2,888 k-points): 13 s on 16 vCPUs (AMD EPYC).", "r²SCAN single point with electric field gradients (8 atoms, 1,350 k-points): 29 s on 4 vCPUs (AMD EPYC).", "r²SCAN single point (8 atoms, 676 k-points): 20 s on 4 vCPUs (AMD EPYC).", "Together these used 6.7 vCPU-minutes."]}}